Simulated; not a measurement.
{"formula": "V2GeC", "space_group": "P6_3/mmc", "property": "the elastic constants, and the bulk, shear and Young's moduli", "method": {"name": "small strains, starting from the crystal as relaxed in r²SCAN+rVV10", "program": "our DFT code", "run_in": "r²SCAN+rVV10", "as_run": ["Our DFT code strained the relaxed crystal, in r²SCAN+rVV10."], "in_general": "The cell is strained slightly along each independent direction, its atoms are relaxed, and the elastic constants are read from the stresses, in the ground state's own method and magnetic order. The moduli are Hill's means for a dense polycrystal at 0 K. They say how a perfect crystal gives at first, and nothing of when it yields or breaks. Our DFT code, VASP or ABINIT gives the forces and stresses, and our own scripts fit the constants to them. Outside our DFT code they also relax the atoms, and they correct VASP's stress for its cutoff."}, "notes": ["Our DFT code strained the relaxed crystal, in r²SCAN+rVV10."], "structure": {"cell": {"a": 2.993, "c": 12.006}, "sites": [["V", "4f", "1/3", "2/3", 0.5891], ["Ge", "2c", "1/3", "2/3", 0.25], ["C", "2a", 0, 0, 0]], "relaxed_in": "r²SCAN+rVV10", "starting_structure": "a calculated one from the Materials Project"}, "values": {"bulk_modulus_in_GPa": 202, "shear_modulus_in_GPa": 111, "Young's_modulus_in_GPa": 281}, "notes_on_the_results": {"notes": ["Elastic constants in GPa (atoms relaxed under strains of about 2%, x along a and y in the plane of a and b): C₁₁ = 308, C₁₂ = 137, C₁₃ = 154, C₃₃ = 313, C₄₄ = 170.", "A polycrystal, by Hill's mean: bulk modulus 202 GPa, shear modulus 111 GPa, Young's modulus 281 GPa, Poisson's ratio 0.27."]}, "run_times": {"this_calculation": ["Our DFT code, r²SCAN+rVV10 relaxation in a fixed cell for the elastic constants, 4 runs (8 atoms, 3,174 k-points): from 31 s (3 steps) to 2.2 min (5 steps) on 16 vCPUs, summing to 5.0 min."]}}